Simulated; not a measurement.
{"formula": "C5H9LuN2O8", "space_group": "C222_1", "property": "infrared spectrum", "method": {"name": "r²SCAN+rVV10, from the harmonic vibrations at Γ and the Born charges, with the response to a field in r²SCAN", "program": "dft", "known_error": "In our tests of r²SCAN on 200 measured infrared and Raman lines of 41 crystals, half of the frequencies were within 1.6% and nine in ten within 7%, soft ones worst, but no intensity was compared with a measurement."}, "notes": ["By symmetry, the optical modes are 34A, seen in Raman spectra alone; and 40B1 + 35B2 + 38B3, seen in both Raman and infrared spectra.", "Only a few kinds of bond are examined in naming a mode's motion, so it may also stretch others.", "The lines are at their harmonic, transverse frequencies. Stability away from Γ wasn't calculated. Intensities are areas, averaged over directions and for a mole of the formula as it's written. A relative one has the largest as 100, and is null where symmetry forbids the line. Brackets give the direction of the field that is absorbed. Only the main shares of the kinetic energy are given.", "Harmonic stretches of bonds to H lie several per cent above the real ones.", "The remaining notes are on the crystal's structure and ground state.", "The gap in r²SCAN+rVV10 is typically 20 to 30% too narrow, by our tests."], "caution": "Some of these results are doubtful; see the notes after them.", "values": {"infrared_active_lines": 113, "strongest_line_cm-1": 3456, "its_intensity_km_per_mol": 1668, "total_intensity_km_per_mol": 14519, "highest_polar_longitudinal_frequency_cm-1": 3476, "lines": [{"frequency_cm-1": 49, "symmetry": "B3 (∥ a)", "relative_intensity": 0, "raman_active": true, "kinetic_energy": "O 54%, N 21%"}, {"frequency_cm-1": 50, "symmetry": "B1 (∥ c)", "relative_intensity": 0, "raman_active": true, "kinetic_energy": "O 34%, Lu 28%, N 18%"}, {"frequency_cm-1": 55, "symmetry": "B1 (∥ c)", "relative_intensity": 0, "raman_active": true, "kinetic_energy": "N 38%, O 17%, C 16%"}, {"frequency_cm-1": 72, "symmetry": "A", "relative_intensity": null, "raman_active": true, "kinetic_energy": "O 46%, C 31%", "motion": "shifts HCO₂ groups"}, {"frequency_cm-1": 79, "symmetry": "B1 (∥ c)", "relative_intensity": 0, "raman_active": true, "kinetic_energy": "N 34%, O 31%, C 23%"}, {"frequency_cm-1": 82, "symmetry": "B3 (∥ a)", "relative_intensity": 1, "raman_active": true, "kinetic_energy": "C 34%, N 33%, H 23%"}, {"frequency_cm-1": 85, "symmetry": "B1 (∥ c)", "relative_intensity": 0, "raman_active": true, "kinetic_energy": "O 59%, C 19%", "motion": "shifts HCO₂ groups"}, {"frequency_cm-1": 86, "symmetry": "A", "relative_intensity": null, "raman_active": true, "kinetic_energy": "O 55%, C 29%", "motion": "shifts HCO₂ groups"}, {"frequency_cm-1": 87, "symmetry": "B3 (∥ a)", "relative_intensity": 0, "raman_active": true, "kinetic_energy": "N 30%, C 24%, O 19%"}, {"frequency_cm-1": 96, "symmetry": "B3 (∥ a)", "relative_intensity": 0, "raman_active": true, "kinetic_energy": "O 42%, Lu 29%, C 18%"}, {"frequency_cm-1": 99, "symmetry": "B2 (∥ b)", "relative_intensity": 0, "raman_active": true, "kinetic_energy": "N 45%, O 31%"}, {"frequency_cm-1": 100, "symmetry": "A", "relative_intensity": null, "raman_active": true, "kinetic_energy": "O 39%, H 26%, C 18%", "motion": "turns HCO₂ groups"}, {"frequency_cm-1": 105, "symmetry": "B1 (∥ c)", "relative_intensity": 0, "raman_active": true, "kinetic_energy": "O 43%, N 23%, C 18%"}, {"frequency_cm-1": 109, "symmetry": "B3 (∥ a)", "relative_intensity": 0, "raman_active": true, "kinetic_energy": "N 39%, O 27%, H 15%"}, {"frequency_cm-1": 110, "symmetry": "B2 (∥ b)", "relative_intensity": 0, "raman_active": true, "kinetic_energy": "O 87%", "motion": "turns HCO₂ groups"}, {"frequency_cm-1": 117, "symmetry": "B2 (∥ b)", "relative_intensity": 1, "raman_active": true, "kinetic_energy": "O 38%, N 32%, C 16%"}, {"frequency_cm-1": 120, "symmetry": "A", "relative_intensity": null, "raman_active": true, "kinetic_energy": "O 42%, N 34%"}, {"frequency_cm-1": 124, "symmetry": "B1 (∥ c)", "relative_intensity": 0, "raman_active": true, "kinetic_energy": "C 40%, H 27%, Lu 16%"}, {"frequency_cm-1": 126, "symmetry": "B3 (∥ a)", "relative_intensity": 0, "raman_active": true, "kinetic_energy": "N 33%, O 26%, C 21%"}, {"frequency_cm-1": 132, "symmetry": "B1 (∥ c)", "relative_intensity": 0, "raman_active": true, "kinetic_energy": "N 56%", "motion": "shifts HC(NH₂)₂ groups"}, {"frequency_cm-1": 133, "symmetry": "B2 (∥ b)", "relative_intensity": 0, "raman_active": true, "kinetic_energy": "N 25%, Lu 24%, O 22%"}, {"frequency_cm-1": 139, "symmetry": "B3 (∥ a)", "relative_intensity": 0, "raman_active": true, "kinetic_energy": "O 67%, C 20%", "motion": "shifts HCO₂ groups"}, {"frequency_cm-1": 146, "symmetry": "A", "relative_intensity": null, "raman_active": true, "kinetic_energy": "N 56%, O 26%", "motion": "turns HC(NH₂)₂ groups"}, {"frequency_cm-1": 151, "symmetry": "A", "relative_intensity": null, "raman_active": true, "kinetic_energy": "Lu 55%, O 31%"}, {"frequency_cm-1": 160, "symmetry": "B1 (∥ c)", "relative_intensity": 8, "raman_active": true, "kinetic_energy": "O 53%, Lu 19%"}, {"frequency_cm-1": 160, "symmetry": "B3 (∥ a)", "relative_intensity": 6, "raman_active": true, "kinetic_energy": "O 43%, Lu 35%"}, {"frequency_cm-1": 161, "symmetry": "B2 (∥ b)", "relative_intensity": 0, "raman_active": true, "kinetic_energy": "C 38%, H 32%, O 19%", "motion": "turns HCO₂ groups"}, {"frequency_cm-1": 168, "symmetry": "B2 (∥ b)", "relative_intensity": 0, "raman_active": true, "kinetic_energy": "O 78%"}, {"frequency_cm-1": 168, "symmetry": "B3 (∥ a)", "relative_intensity": 6, "raman_active": true, "kinetic_energy": "O 52%, Lu 23%"}, {"frequency_cm-1": 172, "symmetry": "A", "relative_intensity": null, "raman_active": true, "kinetic_energy": "O 43%, N 29%, C 20%"}, {"frequency_cm-1": 178, "symmetry": "B2 (∥ b)", "relative_intensity": 15, "raman_active": true, "kinetic_energy": "O 50%, C 20%, N 19%"}, {"frequency_cm-1": 179, "symmetry": "B1 (∥ c)", "relative_intensity": 0, "raman_active": true, "kinetic_energy": "O 75%", "motion": "turns HCO₂ groups"}, {"frequency_cm-1": 182, "symmetry": "B1 (∥ c)", "relative_intensity": 2, "raman_active": true, "kinetic_energy": "O 68%"}, {"frequency_cm-1": 190, "symmetry": "B3 (∥ a)", "relative_intensity": 3, "raman_active": true, "kinetic_energy": "O 48%, C 29%", "motion": "shifts HCO₂ groups"}, {"frequency_cm-1": 191, "symmetry": "A", "relative_intensity": null, "raman_active": true, "kinetic_energy": "O 78%", "motion": "turns HCO₂ groups"}, {"frequency_cm-1": 193, "symmetry": "B2 (∥ b)", "relative_intensity": 2, "raman_active": true, "kinetic_energy": "O 40%, C 39%, H 17%"}, {"frequency_cm-1": 198, "symmetry": "B1 (∥ c)", "relative_intensity": 1, "raman_active": true, "kinetic_energy": "C 33%, O 30%, H 25%", "motion": "turns HCO₂ groups"}, {"frequency_cm-1": 205, "symmetry": "B1 (∥ c)", "relative_intensity": 0, "raman_active": true, "kinetic_energy": "O 60%, C 19%, H 18%", "motion": "turns HCO₂ groups"}, {"frequency_cm-1": 210, "symmetry": "B3 (∥ a)", "relative_intensity": 0, "raman_active": true, "kinetic_energy": "O 63%, C 16%, H 16%", "motion": "turns HCO₂ groups"}, {"frequency_cm-1": 215, "symmetry": "B1 (∥ c)", "relative_intensity": 7, "raman_active": true, "kinetic_energy": "C 35%, O 31%, H 26%", "motion": "turns HCO₂ groups"}, {"frequency_cm-1": 217, "symmetry": "A", "relative_intensity": null, "raman_active": true, "kinetic_energy": "O 71%, C 19%", "motion": "shifts HCO₂ groups"}, {"frequency_cm-1": 220, "symmetry": "B2 (∥ b)", "relative_intensity": 2, "raman_active": true, "kinetic_energy": "O 75%", "motion": "turns HCO₂ groups"}, {"frequency_cm-1": 223, "symmetry": "A", "relative_intensity": null, "raman_active": true, "kinetic_energy": "O 88%"}, {"frequency_cm-1": 236, "symmetry": "B3 (∥ a)", "relative_intensity": 0, "raman_active": true, "kinetic_energy": "O 55%, C 19%"}, {"frequency_cm-1": 241, "symmetry": "B3 (∥ a)", "relative_intensity": 0, "raman_active": true, "kinetic_energy": "O 81%", "motion": "stretches Lu–O"}, {"frequency_cm-1": 242, "symmetry": "B2 (∥ b)", "relative_intensity": 0, "raman_active": true, "kinetic_energy": "O 63%, H 17%, C 15%", "motion": "turns HCO₂ groups"}, {"frequency_cm-1": 243, "symmetry": "B1 (∥ c)", "relative_intensity": 0, "raman_active": true, "kinetic_energy": "O 62%, C 25%", "motion": "shifts HCO₂ groups"}, {"frequency_cm-1": 245, "symmetry": "A", "relative_intensity": null, "raman_active": true, "kinetic_energy": "O 80%", "motion": "turns HCO₂ groups"}, {"frequency_cm-1": 249, "symmetry": "B2 (∥ b)", "relative_intensity": 0, "raman_active": true, "kinetic_energy": "O 79%", "motion": "shifts HCO₂ groups"}, {"frequency_cm-1": 265, "symmetry": "A", "relative_intensity": null, "raman_active": true, "kinetic_energy": "O 86%"}, {"frequency_cm-1": 267, "symmetry": "B3 (∥ a)", "relative_intensity": 0, "raman_active": true, "kinetic_energy": "O 84%"}, {"frequency_cm-1": 268, "symmetry": "B2 (∥ b)", "relative_intensity": 0, "raman_active": true, "kinetic_energy": "O 80%", "motion": "turns HCO₂ groups"}, {"frequency_cm-1": 277, "symmetry": "B1 (∥ c)", "relative_intensity": 0, "raman_active": true, "kinetic_energy": "O 91%", "motion": "turns HCO₂ groups"}, {"frequency_cm-1": 281, "symmetry": "B3 (∥ a)", "relative_intensity": 4, "raman_active": true, "kinetic_energy": "O 67%, C 22%", "motion": "shifts HCO₂ groups"}, {"frequency_cm-1": 284, "symmetry": "B1 (∥ c)", "relative_intensity": 0, "raman_active": true, "kinetic_energy": "O 73%, C 16%", "motion": "turns HCO₂ groups"}, {"frequency_cm-1": 285, "symmetry": "A", "relative_intensity": null, "raman_active": true, "kinetic_energy": "O 81%, C 15%"}, {"frequency_cm-1": 293, "symmetry": "B3 (∥ a)", "relative_intensity": 4, "raman_active": true, "kinetic_energy": "O 90%", "motion": "turns HCO₂ groups"}, {"frequency_cm-1": 293, "symmetry": "B1 (∥ c)", "relative_intensity": 4, "raman_active": true, "kinetic_energy": "O 81%", "motion": "stretches Lu–O"}, {"frequency_cm-1": 299, "symmetry": "B2 (∥ b)", "relative_intensity": 9, "raman_active": true, "kinetic_energy": "O 76%", "motion": "shifts HCO₂ groups"}, {"frequency_cm-1": 304, "symmetry": "B1 (∥ c)", "relative_intensity": 4, "raman_active": true, "kinetic_energy": "O 72%, C 19%", "motion": "shifts HCO₂ groups"}, {"frequency_cm-1": 314, "symmetry": "B3 (∥ a)", "relative_intensity": 0, "raman_active": true, "kinetic_energy": "H 42%, C 40%, N 16%", "motion": "turns HC(NH₂)₂ groups"}, {"frequency_cm-1": 318, "symmetry": "B1 (∥ c)", "relative_intensity": 0, "raman_active": true, "kinetic_energy": "H 39%, C 37%", "motion": "turns HC(NH₂)₂ groups"}, {"frequency_cm-1": 346, "symmetry": "B2 (∥ b)", "relative_intensity": 0, "raman_active": true, "kinetic_energy": "O 80%, C 19%", "motion": "shifts HCO₂ groups"}, {"frequency_cm-1": 522, "symmetry": "A", "relative_intensity": null, "raman_active": true, "kinetic_energy": "H 44%, N 32%, C 24%", "motion": "bends HC(NH₂)₂ groups"}, {"frequency_cm-1": 524, "symmetry": "B2 (∥ b)", "relative_intensity": 5, "raman_active": true, "kinetic_energy": "H 44%, N 32%, C 23%", "motion": "bends HC(NH₂)₂ groups"}, {"frequency_cm-1": 733, "symmetry": "B1 (∥ c)", "relative_intensity": 23, "raman_active": true, "kinetic_energy": "H 80%, N 15%", "motion": "bends HC(NH₂)₂ groups"}, {"frequency_cm-1": 743, "symmetry": "B2 (∥ b)", "relative_intensity": 0, "raman_active": true, "kinetic_energy": "H 86%", "motion": "bends HC(NH₂)₂ groups"}, {"frequency_cm-1": 774, "symmetry": "A", "relative_intensity": null, "raman_active": true, "kinetic_energy": "H 73%", "motion": "bends HC(NH₂)₂ groups"}, {"frequency_cm-1": 791, "symmetry": "B3 (∥ a)", "relative_intensity": 16, "raman_active": true, "kinetic_energy": "H 67%, O 15%", "motion": "bends HC(NH₂)₂ groups"}, {"frequency_cm-1": 794, "symmetry": "B2 (∥ b)", "relative_intensity": 2, "raman_active": true, "kinetic_energy": "O 57%, H 25%, C 18%", "motion": "bends HCO₂ groups"}, {"frequency_cm-1": 798, "symmetry": "A", "relative_intensity": null, "raman_active": true, "kinetic_energy": "O 54%, H 29%, C 17%", "motion": "bends HCO₂ groups"}, {"frequency_cm-1": 801, "symmetry": "B3 (∥ a)", "relative_intensity": 0, "raman_active": true, "kinetic_energy": "O 72%, C 25%", "motion": "bends HCO₂ groups"}, {"frequency_cm-1": 804, "symmetry": "B1 (∥ c)", "relative_intensity": 3, "raman_active": true, "kinetic_energy": "O 73%, C 24%", "motion": "bends HCO₂ groups"}, {"frequency_cm-1": 804, "symmetry": "A", "relative_intensity": null, "raman_active": true, "kinetic_energy": "O 67%, C 24%", "motion": "bends HCO₂ groups"}, {"frequency_cm-1": 812, "symmetry": "A", "relative_intensity": null, "raman_active": true, "kinetic_energy": "O 65%, C 25%", "motion": "bends HCO₂ groups"}, {"frequency_cm-1": 812, "symmetry": "B3 (∥ a)", "relative_intensity": 0, "raman_active": true, "kinetic_energy": "O 55%, C 22%, H 20%", "motion": "bends HCO₂ groups"}, {"frequency_cm-1": 813, "symmetry": "B2 (∥ b)", "relative_intensity": 7, "raman_active": true, "kinetic_energy": "O 72%, C 23%", "motion": "bends HCO₂ groups"}, {"frequency_cm-1": 830, "symmetry": "B2 (∥ b)", "relative_intensity": 0, "raman_active": true, "kinetic_energy": "H 75%, O 18%", "motion": "bends HC(NH₂)₂ groups"}, {"frequency_cm-1": 842, "symmetry": "A", "relative_intensity": null, "raman_active": true, "kinetic_energy": "H 75%, O 17%", "motion": "bends HC(NH₂)₂ groups"}, {"frequency_cm-1": 870, "symmetry": "B3 (∥ a)", "relative_intensity": 0, "raman_active": true, "kinetic_energy": "H 77%, C 19%", "motion": "bends HC(NH₂)₂ groups"}, {"frequency_cm-1": 875, "symmetry": "B1 (∥ c)", "relative_intensity": 0, "raman_active": true, "kinetic_energy": "H 79%, C 18%", "motion": "bends HC(NH₂)₂ groups"}, {"frequency_cm-1": 1058, "symmetry": "B3 (∥ a)", "relative_intensity": 0, "raman_active": true, "kinetic_energy": "H 76%", "motion": "bends HC(NH₂)₂ groups"}, {"frequency_cm-1": 1060, "symmetry": "A", "relative_intensity": null, "raman_active": true, "kinetic_energy": "H 55%, C 39%", "motion": "bends HCO₂ groups"}, {"frequency_cm-1": 1060, "symmetry": "B1 (∥ c)", "relative_intensity": 0, "raman_active": true, "kinetic_energy": "H 60%, C 32%", "motion": "bends HCO₂ groups"}, {"frequency_cm-1": 1062, "symmetry": "B3 (∥ a)", "relative_intensity": 0, "raman_active": true, "kinetic_energy": "H 67%, C 25%", "motion": "bends HCO₂ groups"}, {"frequency_cm-1": 1063, "symmetry": "B2 (∥ b)", "relative_intensity": 0, "raman_active": true, "kinetic_energy": "H 55%, C 39%", "motion": "bends HCO₂ groups"}, {"frequency_cm-1": 1064, "symmetry": "B1 (∥ c)", "relative_intensity": 1, "raman_active": true, "kinetic_energy": "H 81%", "motion": "bends HC(NH₂)₂ groups"}, {"frequency_cm-1": 1078, "symmetry": "B1 (∥ c)", "relative_intensity": 0, "raman_active": true, "kinetic_energy": "H 59%, C 35%", "motion": "bends HCO₂ groups"}, {"frequency_cm-1": 1079, "symmetry": "B2 (∥ b)", "relative_intensity": 0, "raman_active": true, "kinetic_energy": "H 58%, C 36%", "motion": "bends HCO₂ groups"}, {"frequency_cm-1": 1085, "symmetry": "B3 (∥ a)", "relative_intensity": 0, "raman_active": true, "kinetic_energy": "H 58%, C 36%", "motion": "bends HCO₂ groups"}, {"frequency_cm-1": 1085, "symmetry": "B1 (∥ c)", "relative_intensity": 0, "raman_active": true, "kinetic_energy": "H 58%, C 36%", "motion": "bends HCO₂ groups"}, {"frequency_cm-1": 1140, "symmetry": "B2 (∥ b)", "relative_intensity": 6, "raman_active": true, "kinetic_energy": "N 50%, H 47%", "motion": "bends HC(NH₂)₂ groups"}, {"frequency_cm-1": 1142, "symmetry": "A", "relative_intensity": null, "raman_active": true, "kinetic_energy": "N 51%, H 47%", "motion": "bends HC(NH₂)₂ groups"}, {"frequency_cm-1": 1150, "symmetry": "B1 (∥ c)", "relative_intensity": 2, "raman_active": true, "kinetic_energy": "H 86%", "motion": "bends HC(NH₂)₂ groups"}, {"frequency_cm-1": 1153, "symmetry": "B3 (∥ a)", "relative_intensity": 0, "raman_active": true, "kinetic_energy": "H 86%", "motion": "bends HC(NH₂)₂ groups"}, {"frequency_cm-1": 1354, "symmetry": "B1 (∥ c)", "relative_intensity": 0, "raman_active": true, "kinetic_energy": "H 83%"}, {"frequency_cm-1": 1355, "symmetry": "B3 (∥ a)", "relative_intensity": 8, "raman_active": true, "kinetic_energy": "H 79%, N 16%", "motion": "bends HC(NH₂)₂ groups"}, {"frequency_cm-1": 1358, "symmetry": "B1 (∥ c)", "relative_intensity": 6, "raman_active": true, "kinetic_energy": "H 84%"}, {"frequency_cm-1": 1359, "symmetry": "B2 (∥ b)", "relative_intensity": 9, "raman_active": true, "kinetic_energy": "H 88%", "motion": "bends HCO₂ groups"}, {"frequency_cm-1": 1379, "symmetry": "B3 (∥ a)", "relative_intensity": 0, "raman_active": true, "kinetic_energy": "H 77%, O 17%", "motion": "bends HCO₂ groups"}, {"frequency_cm-1": 1381, "symmetry": "A", "relative_intensity": null, "raman_active": true, "kinetic_energy": "H 69%, O 22%", "motion": "bends HCO₂ groups"}, {"frequency_cm-1": 1386, "symmetry": "B1 (∥ c)", "relative_intensity": 18, "raman_active": true, "kinetic_energy": "H 67%, O 23%", "motion": "bends HCO₂ groups"}, {"frequency_cm-1": 1388, "symmetry": "B2 (∥ b)", "relative_intensity": 3, "raman_active": true, "kinetic_energy": "H 57%, O 27%, C 16%", "motion": "bends HCO₂ groups"}, {"frequency_cm-1": 1390, "symmetry": "B2 (∥ b)", "relative_intensity": 7, "raman_active": true, "kinetic_energy": "O 42%, C 30%, H 28%", "motion": "stretches C–O symmetrically"}, {"frequency_cm-1": 1390, "symmetry": "A", "relative_intensity": null, "raman_active": true, "kinetic_energy": "O 53%, C 38%", "motion": "stretches C–O symmetrically"}, {"frequency_cm-1": 1393, "symmetry": "B3 (∥ a)", "relative_intensity": 2, "raman_active": true, "kinetic_energy": "O 48%, C 32%, H 20%", "motion": "stretches C–O symmetrically"}, {"frequency_cm-1": 1396, "symmetry": "B1 (∥ c)", "relative_intensity": 0, "raman_active": true, "kinetic_energy": "H 39%, O 37%, C 23%", "motion": "stretches C–O symmetrically"}, {"frequency_cm-1": 1397, "symmetry": "A", "relative_intensity": null, "raman_active": true, "kinetic_energy": "O 50%, C 35%", "motion": "stretches C–O symmetrically"}, {"frequency_cm-1": 1400, "symmetry": "B3 (∥ a)", "relative_intensity": 9, "raman_active": true, "kinetic_energy": "H 79%, O 16%", "motion": "bends HCO₂ groups"}, {"frequency_cm-1": 1400, "symmetry": "B1 (∥ c)", "relative_intensity": 0, "raman_active": true, "kinetic_energy": "H 71%, O 20%", "motion": "bends HCO₂ groups"}, {"frequency_cm-1": 1403, "symmetry": "B2 (∥ b)", "relative_intensity": 16, "raman_active": true, "kinetic_energy": "O 47%, C 35%, H 17%", "motion": "stretches C–O symmetrically"}, {"frequency_cm-1": 1414, "symmetry": "A", "relative_intensity": null, "raman_active": true, "kinetic_energy": "C 38%, H 30%, O 18%"}, {"frequency_cm-1": 1417, "symmetry": "B2 (∥ b)", "relative_intensity": 1, "raman_active": true, "kinetic_energy": "H 39%, C 37%, N 19%"}, {"frequency_cm-1": 1421, "symmetry": "B3 (∥ a)", "relative_intensity": 14, "raman_active": true, "kinetic_energy": "O 58%, C 37%", "motion": "stretches C–O symmetrically"}, {"frequency_cm-1": 1430, "symmetry": "A", "relative_intensity": null, "raman_active": true, "kinetic_energy": "O 45%, C 38%", "motion": "stretches C–O symmetrically"}, {"frequency_cm-1": 1533, "symmetry": "B1 (∥ c)", "relative_intensity": 4, "raman_active": true, "kinetic_energy": "H 76%, C 19%", "motion": "bends HC(NH₂)₂ groups"}, {"frequency_cm-1": 1549, "symmetry": "B3 (∥ a)", "relative_intensity": 26, "raman_active": true, "kinetic_energy": "H 74%, C 22%", "motion": "bends HC(NH₂)₂ groups"}, {"frequency_cm-1": 1595, "symmetry": "B3 (∥ a)", "relative_intensity": 3, "raman_active": true, "kinetic_energy": "C 67%, O 22%", "motion": "stretches C–O antisymmetrically"}, {"frequency_cm-1": 1597, "symmetry": "B1 (∥ c)", "relative_intensity": 9, "raman_active": true, "kinetic_energy": "C 68%, O 24%", "motion": "stretches C–O antisymmetrically"}, {"frequency_cm-1": 1601, "symmetry": "B2 (∥ b)", "relative_intensity": 84, "raman_active": true, "kinetic_energy": "H 50%, C 29%"}, {"frequency_cm-1": 1602, "symmetry": "A", "relative_intensity": null, "raman_active": true, "kinetic_energy": "C 64%, O 21%", "motion": "stretches C–O antisymmetrically"}, {"frequency_cm-1": 1613, "symmetry": "B1 (∥ c)", "relative_intensity": 0, "raman_active": true, "kinetic_energy": "C 62%, O 21%, H 16%", "motion": "stretches C–O antisymmetrically"}, {"frequency_cm-1": 1625, "symmetry": "B1 (∥ c)", "relative_intensity": 92, "raman_active": true, "kinetic_energy": "C 67%, O 23%", "motion": "stretches C–O antisymmetrically"}, {"frequency_cm-1": 1627, "symmetry": "B3 (∥ a)", "relative_intensity": 77, "raman_active": true, "kinetic_energy": "C 61%, O 22%, H 17%", "motion": "stretches C–O antisymmetrically"}, {"frequency_cm-1": 1631, "symmetry": "B2 (∥ b)", "relative_intensity": 57, "raman_active": true, "kinetic_energy": "C 44%, H 34%, O 15%", "motion": "stretches C–O antisymmetrically"}, {"frequency_cm-1": 1637, "symmetry": "A", "relative_intensity": null, "raman_active": true, "kinetic_energy": "H 77%, N 16%", "motion": "bends HC(NH₂)₂ groups"}, {"frequency_cm-1": 1709, "symmetry": "B2 (∥ b)", "relative_intensity": 3, "raman_active": true, "kinetic_energy": "C 68%, O 30%", "motion": "stretches C–O antisymmetrically"}, {"frequency_cm-1": 1719, "symmetry": "B1 (∥ c)", "relative_intensity": 15, "raman_active": true, "kinetic_energy": "C 58%, N 27%, H 15%", "motion": "stretches C–N antisymmetrically"}, {"frequency_cm-1": 1740, "symmetry": "B3 (∥ a)", "relative_intensity": 27, "raman_active": true, "kinetic_energy": "C 55%, N 28%, H 17%", "motion": "stretches C–N antisymmetrically"}, {"frequency_cm-1": 2956, "symmetry": "A", "relative_intensity": null, "raman_active": true, "kinetic_energy": "H 93%", "motion": "stretches C–H"}, {"frequency_cm-1": 2957, "symmetry": "B3 (∥ a)", "relative_intensity": 0, "raman_active": true, "kinetic_energy": "H 93%", "motion": "stretches C–H"}, {"frequency_cm-1": 2957, "symmetry": "B1 (∥ c)", "relative_intensity": 4, "raman_active": true, "kinetic_energy": "H 92%", "motion": "stretches C–H"}, {"frequency_cm-1": 2961, "symmetry": "B2 (∥ b)", "relative_intensity": 10, "raman_active": true, "kinetic_energy": "H 92%", "motion": "stretches C–H"}, {"frequency_cm-1": 2972, "symmetry": "A", "relative_intensity": null, "raman_active": true, "kinetic_energy": "H 92%", "motion": "stretches C–H"}, {"frequency_cm-1": 2972, "symmetry": "B3 (∥ a)", "relative_intensity": 8, "raman_active": true, "kinetic_energy": "H 92%", "motion": "stretches C–H"}, {"frequency_cm-1": 3002, "symmetry": "B2 (∥ b)", "relative_intensity": 6, "raman_active": true, "kinetic_energy": "H 92%", "motion": "stretches C–H"}, {"frequency_cm-1": 3003, "symmetry": "A", "relative_intensity": null, "raman_active": true, "kinetic_energy": "H 92%", "motion": "stretches C–H"}, {"frequency_cm-1": 3138, "symmetry": "A", "relative_intensity": null, "raman_active": true, "kinetic_energy": "H 91%", "motion": "stretches C–H"}, {"frequency_cm-1": 3138, "symmetry": "B2 (∥ b)", "relative_intensity": 3, "raman_active": true, "kinetic_energy": "H 91%", "motion": "stretches C–H"}, {"frequency_cm-1": 3315, "symmetry": "B1 (∥ c)", "relative_intensity": 17, "raman_active": true, "kinetic_energy": "H 96%", "motion": "stretches N–H symmetrically"}, {"frequency_cm-1": 3318, "symmetry": "B3 (∥ a)", "relative_intensity": 32, "raman_active": true, "kinetic_energy": "H 96%", "motion": "stretches N–H symmetrically"}, {"frequency_cm-1": 3364, "symmetry": "A", "relative_intensity": null, "raman_active": true, "kinetic_energy": "H 96%", "motion": "stretches N–H symmetrically"}, {"frequency_cm-1": 3365, "symmetry": "B2 (∥ b)", "relative_intensity": 9, "raman_active": true, "kinetic_energy": "H 96%", "motion": "stretches N–H symmetrically"}, {"frequency_cm-1": 3448, "symmetry": "B3 (∥ a)", "relative_intensity": 12, "raman_active": true, "kinetic_energy": "H 90%", "motion": "stretches N–H antisymmetrically"}, {"frequency_cm-1": 3449, "symmetry": "B1 (∥ c)", "relative_intensity": 21, "raman_active": true, "kinetic_energy": "H 90%", "motion": "stretches N–H antisymmetrically"}, {"frequency_cm-1": 3453, "symmetry": "A", "relative_intensity": null, "raman_active": true, "kinetic_energy": "H 90%", "motion": "stretches N–H antisymmetrically"}, {"frequency_cm-1": 3456, "symmetry": "B2 (∥ b)", "relative_intensity": 100, "raman_active": true, "kinetic_energy": "H 90%", "motion": "stretches N–H antisymmetrically"}]}, "structure": {"cell": {"a": 6.561, "b": 18.155, "c": 8.287}, "sites": [["N", "8c", 0.1417, 0.0603, 0.1662], ["H", "4a", 0.747, 0, 0], ["H", "4b", 0, 0.1537, 0.25], ["H", "4b", 0, 0.8111, 0.25], ["H", "8c", 0.1605, 0.0046, 0.1724], ["H", "8c", 0.2093, 0.2088, 0.4417], ["H", "8c", 0.2396, 0.0915, 0.0994], ["Lu", "4b", 0, 0.3567, 0.25], ["C", "4a", 0.5788, 0, 0], ["C", "4b", 0, 0.0937, 0.25], ["C", "4b", 0, 0.8717, 0.25], ["C", "8c", 0.2343, 0.2554, 0.5251], ["O", "8c", 0.013, 0.4491, 0.4284], ["O", "8c", 0.1669, 0.096, 0.7275], ["O", "8c", 0.173, 0.3178, 0.4816], ["O", "8c", 0.177, 0.257, 0.1565]], "relaxed_in": "r²SCAN+rVV10", "starting_structure": "a measured one from the Crystallography Open Database"}, "ground_state": {"method": "r²SCAN+rVV10", "program": "dft", "energy_above_hull_meV_per_atom": 121, "magnetic_order": "none"}, "notes_on_the_results": {"notes": ["The second strongest line, at 1625 cm⁻¹, is 92% as strong as the strongest, so a small error could make them change places.", "The Born charges, as means over directions and each element's atoms, are −0.98 for N, 0.25 for H, 4.17 for Lu, 1.50 for C and −1.49 for O. A line's dipole needn't follow from the mean Born charges, since their principal values run from −1.60 to −0.55 for N, from −0.28 to 0.92 for H, from 0.21 to 3.56 for C and from −3.16 to −0.60 for O.", "The lowest vibration at Γ, at 49 cm⁻¹, is too near zero to tell whether the crystal would distort."]}, "run_times": {"this_property": ["r²SCAN+rVV10 finite-difference Γ-point phonons with their ground state (50 atoms, 24 k-points): 12 min on 16 vCPUs (Intel Xeon).", "r²SCAN DFPT permittivity and Born charges with their ground state (50 atoms, 24 k-points, further k-points of its own for the field's response): 34 s on 16 vCPUs (Intel Xeon).", "Together these used 3.3 vCPU-hours."]}}